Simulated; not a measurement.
{"formula": "Mn2Co", "space_group": "I4/mmm", "property": "plasma frequency and Fermi velocity", "method": {"name": "r²SCAN", "program": "The DFT code and BoltzTraP2 26.3.1", "known_error": "In our tests on 28 metals, its plasma frequencies missed the measured ones by 13% in the median and were mostly too high, most of all in the magnets Fe and FeSn, at 1.7 and 2.6 times the measured."}, "notes": ["BoltzTraP2 interpolated the bands from 14706 irreducible k-points. The sums over the Fermi surface are at 300 K, without spin–orbit coupling. The plasma frequency is Drude's, unscreened. All electrons are taken to have one mean free path λ, which isn't calculated. Correlations that make electrons heavier are left out.", "These are the figures of the magnetic order that is given, and can change much with that order.", "The remaining notes are on the crystal's structure and ground state.", "r²SCAN can give a metal moments that are too large, or that the real one lacks, and can choose the wrong order.", "r²SCAN's large moments on Mn made several metals' volumes over 5% too large in our tests."], "caution": "Some of these results are doubtful; see the notes after them.", "values": {"plasma_frequency_eV": 1.19, "rms_fermi_velocity_1e5_m_per_s": 2.19, "resistivity_times_mean_free_path_1e-16_ohm_m2": 94.5, "lowest_plasma_frequency_eV": 0.76, "highest_plasma_frequency_eV": 1.35, "resistivity_times_mean_free_path_along_best_axis_1e-16_ohm_m2": 79.8, "resistivity_times_mean_free_path_along_worst_axis_1e-16_ohm_m2": 149}, "structure": {"cell": {"a": 2.974, "c": 8.509}, "sites": [["Mn", "4e", 0, 0, 0.3385], ["Co", "2a", 0, 0, 0]], "relaxed_in": "r²SCAN", "starting_structure": "a calculated one from the Alexandria database"}, "ground_state": {"method": "r²SCAN", "program": "dft", "energy_above_hull_meV_per_atom": 0, "magnetic_order": "antiferromagnetic"}, "notes_on_the_results": {"notes": ["The plasma frequency is 1.35 eV in the ab plane and 0.76 along c, with a root mean square of 1.19. On their own k-mesh, these sums have 0.14 states per eV and atom at the Fermi level.", "The resistivity times λ is 79.8 × 10⁻¹⁶ Ω m² in the ab plane and 149 along c, with a harmonic mean of 94.5.", "In this method it has few carriers, whose number rests on a slight overlap of the bands, so these figures are only rough.", "The remaining notes are on the crystal's structure and ground state.", "The crystal's relaxation moved far from the starting structure.", "The crystal's relaxation began in space group C2/m with 6 atoms in the primitive cell, and ended within 0.03 Å of the higher symmetry of space group I4/mmm."]}, "run_times": {"this_property": ["r²SCAN single point with band energies, 35 runs (6 atoms, 1,176 k-points, spin-polarised): from 17 s (bands at 270 k-points) to 42 s (bands at 774 k-points) on 16 vCPUs (AMD EPYC), summing to 13 min.", "BoltzTraP2, band interpolation and Boltzmann transport, 3 runs (6 atoms, 10 bands): from 10 s (270 irreducible k-points) to 29 s (1,943 irreducible k-points) on 4 vCPUs (Intel Xeon), summing to 51 s.", "BoltzTraP2, band interpolation and Boltzmann transport, 2 runs (6 atoms, 10 bands): 98 s (5,296 irreducible k-points) and 12 min (14,706 irreducible k-points) on 32 vCPUs.", "Together these used 11 vCPU-hours."]}}